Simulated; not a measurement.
{"formula": "Cs2WBr4Cl2", "space_group": "C2/m", "property": "effective masses", "method": {"name": "r²SCAN+U+rVV10 without spin–orbit coupling or phonons, as the bare bands' conductivity masses, averaged over each edge's carriers at 300 K", "program": "The DFT code and BoltzTraP2 26.3.1"}, "notes": ["A carrier's mass is the harmonic mean over directions.", "The distance to the next band is the least at one k-point, among the states within 0.1 eV of the edge.", "The masses are averaged over magnetic domains.", "Spin–orbit coupling on its heavy atoms can change the masses markedly.", "The moments are held in their order, which a real crystal may have lost at 300 K. Another order, even of nearly the same energy, can halve or double a heavy mass.", "These masses can depend strongly on the U, and with the same U two codes differed by a quarter in one of our tests. Real carriers in such a crystal may hop as small polarons, which are left out.", "The remaining notes are on the crystal's structure and ground state.", "The magnetic orders were compared without spin–orbit coupling, which is strong on W, and can change which is lowest.", "r²SCAN+U+rVV10 can choose the wrong magnetic order, or give one to a crystal that really has none."], "caution": "Some of these results are doubtful; see the notes after them.", "values": {"electron_mass_mₑ": 4.6, "electron_masses_by_direction_mₑ": {"along c": 2.3, "along a": 6.6, "along b": 19}, "electron_density_of_states_mass_mₑ": 4.0, "effective_density_of_conduction_states_at_300_K_per_cm3": 2e+20, "distance_to_the_next_conduction_band_of_its_spin_eV": 1.02, "hole_mass_mₑ": 3.2, "hole_masses_by_direction_mₑ": {"normal to the ab plane": 1.7, "along a": 4.0, "along b": 11}, "hole_density_of_states_mass_mₑ": 3.0, "effective_density_of_valence_states_at_300_K_per_cm3": 1.3e+20, "distance_to_the_next_valence_band_of_its_spin_eV": 0.13}, "structure": {"cell": {"a": 12.683, "b": 7.463, "c": 6.139, "beta": 89.48}, "sites": [["Cs", "4i", 0.3344, 0, 0.2589], ["W", "2a", 0, 0, 0], ["Br", "8j", 0.0853, 0.2446, 0.2342], ["Cl", "4i", 0.1525, 0, 0.7716]], "relaxed_in": "r²SCAN+U+rVV10 (U = 3 eV on W)", "starting_structure": "a calculated one from the Alexandria database"}, "ground_state": {"method": "r²SCAN+U+rVV10", "program": "dft", "energy_above_hull_meV_per_atom": 25, "magnetic_order": "antiferromagnetic"}, "notes_on_the_results": {"notes": ["The magnetic cell is twice as large as the crystal's primitive cell. That folds the bands, so the next band can be the same one, brought from another wavevector.", "The remaining notes are on the crystal's structure and ground state.", "The gap in r²SCAN+U+rVV10 may be too narrow, but a U on Mo or W can also open a gap in a crystal that is really a metal."], "on_the_method": {"known_error": "We have no test on magnets or on bands as narrow as its electrons' and holes', whose masses depend strongly on the functional and the U, and whose real carriers often hop as small polarons."}}, "run_times": {"this_property": ["r²SCAN+U+rVV10 single point with band energies, 4 runs (18 atoms, 108 k-points, spin-polarised): from 93 s (bands at 50 k-points) to 2.5 min (bands at 320 k-points) on 16 vCPUs (Intel Xeon), summing to 8.3 min.", "BoltzTraP2, band interpolation and Boltzmann transport (18 atoms, 6 bands, 269 irreducible k-points): 2 s on 4 vCPUs (AMD EPYC).", "Together these used 2.2 vCPU-hours."]}}